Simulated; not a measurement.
{"formula": "CoPdSe4", "space_group": "P2/m", "property": "Bader charges", "method": {"name": "r²SCAN+rVV10, with Bader's analysis of the density", "program": "our DFT code", "known_error": "In our tests on over 100 crystals, our DFT code's and VASP's mean charges of an element differed by 0.01 e in the median, and by about 0.3 e at most, in perchlorates, where our DFT code's match a calculation with all the electrons."}, "notes": ["A Bader charge is not an oxidation state: in a salt it's usually smaller, and in an alloy it also counts how the atoms share the space.", "Our own script averages the atoms' charges, and gives any maximum of the density on a bond between two like atoms of a non-metal or metalloid to those atoms.", "Electrons between the atoms, as in an electride, count as an atom's unless the density has a maximum there."], "values": {"mean_charges_e": {"Co": 0.55, "Pd": 0.26, "Se": -0.2}, "mean_basin_volumes_Å3": {"Co": 10.3, "Pd": 15.8, "Se": 21.7}}, "structure": {"cell": {"a": 4.932, "b": 3.598, "c": 6.364, "beta": 93.55}, "sites": [["Co", "1a", 0, 0, 0], ["Pd", "1f", 0, 0.5, 0.5], ["Se", "2m", 0.2531, 0, 0.3264], ["Se", "2n", 0.2518, 0.5, 0.8643]], "relaxed_in": "r²SCAN+rVV10", "starting_structure": "a calculated one from the Alexandria database"}, "ground_state": {"method": "r²SCAN+rVV10", "program": "our DFT code", "energy_above_hull_meV_per_atom": 16, "magnetic_order": "none"}, "run_times": {"this_property": ["Our DFT code, r²SCAN+rVV10 single point with Bader charges (6 atoms, 770 k-points): 13 s on 16 vCPUs (AMD EPYC)."]}}